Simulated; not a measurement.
{"formula": "Sc(TeO3)F", "space_group": "Pnna", "property": "point defect", "of": {"defect": "O on F's site"}, "method": {"name": "HSE06 supercell at one k-point, with the atoms held where r²SCAN left them after a search in PBEsol, and corrected for its size", "program": "VASP 6.6.1, with our DFT code for the band gap and the permittivities, and pydefect 0.10.1 for the correction", "known_error": "This sort of defect wasn't checked systematically, but donors' levels deeper than 0.1 eV were 0.3 eV from measured ones on average, and anion vacancies' 0.5 eV; it binds localised holes less deeply than our study in r²SCAN, by up to 2 eV in the widest gaps."}, "notes": ["Charges from +1 to −1 were calculated, in a supercell of 192 atoms whose images lie 11.6 Å apart. There, at one mean-value k-point, away from Γ, VASP relaxed ten defect structures with PBEsol, and then, with r²SCAN, the best at each charge that the defect held. A relaxation stops, often at its first step in the second functional, once it is predicted to gain under 4 meV more in the first or 8 meV in the second, and that gain is counted. One that runs out of steps may have up to 50 meV left. The size correction (after Kumagai and Oba) uses a static permittivity taken as 11.1 to 14.3 by axis. In our DFT code's perturbation theory with r²SCAN a polar vibration is too near zero in frequency to fix the permittivity, and that vibration is taken as real and very soft.", "Only the nearest neighbours are listed, so longer bonds may be left out.", "The remaining notes are on the crystal's structure and ground state.", "The gap in r²SCAN is typically 20 to 30% too narrow, by our tests."], "caution": "Some of these results are doubtful; see the notes after them.", "structure": {"cell": {"a": 5.796, "b": 22.125, "c": 5.538}, "sites": [["Sc", "4c", 0.25, 0, 0.1776], ["Sc", "4d", 0.072, 0.25, 0.25], ["Te", "8e", 0.2067, 0.6076, 0.8046], ["O", "8e", 0.0455, 0.1606, 0.3508], ["O", "8e", 0.0561, 0.5505, 0.5948], ["O", "8e", 0.1367, 0.5608, 0.0749], ["F", "8e", 0.1849, 0.7315, 0.5019]], "relaxed_in": "r²SCAN", "starting_structure": "a measured one from the Crystallography Open Database"}, "values": {"host_band_gap_eV": 4.59, "stable_charges": [0, -1], "further_charges_may_be_stable": true, "transition_levels": [{"charges": "0/-1", "above_valence_band_eV": 0.73, "below_conduction_band_eV": 3.87}]}, "ground_state": {"method": "r²SCAN", "program": "our DFT code", "energy_above_hull_meV_per_atom": 0, "magnetic_order": "none"}, "notes_on_the_results": {"notes": ["VASP then ran HSE06 on two of the defect's structures and on the perfect cell, with the atoms held. Those are the states that were stable in r²SCAN or might become so, and the hybrid hasn't tested any other charge. The valence-band top is the perfect cell's highest level, moved by r²SCAN's step from its k-point to the true top, and the gap of 4.6 eV is HSE06's by our DFT code. These values leave out spin–orbit coupling, which narrows the ground state's gap by 0.02 eV.", "As the Fermi level rises through the gap, the defect's charge goes from 0 to −1. (0/−1) lies 0.73 eV above the valence-band top and 3.87 eV below the conduction-band bottom. No positive state was found to be stable in the gap (but no starting structure put a second hole into the first one's distortion).", "Counting from the valence-band top, the study from r²SCAN's energies, in the same gap, has (0/−1) at 1.14 eV. That study's energy at a charge of 0 isn't plain r²SCAN's, whose self-interaction tends to spread a carrier. The trapped hole's energy is taken from its orbital, as calculated in the same structure without that carrier.", "At a charge of −1, it has 2 Sc at 1.92 Å, where F had 2 Sc at 2.02 to 2.07 Å. At a charge of 0, with one unpaired electron and 80% of the atoms' spin on one O, it has 2 Sc at 2.04 Å, where F had 2 Sc at 2.02 to 2.07 Å.", "With self-interaction taken out, the study in r²SCAN traps a hole 1.14 eV from the valence-band top, at a charge of 0. Methods can differ by half an eV or more on such a carrier, even on one structure.", "HSE06 often makes so wide a gap too narrow, by a few tenths of an eV or, in the widest, by over 2 eV, so levels may lie further from one edge or both than is given, and one just inside the true gap may be missed."]}, "run_times": {"this_property": ["Our DFT code, r²SCAN single point (48 atoms, 18 k-points): 24 s on 4 vCPUs (Intel Xeon).", "Our DFT code, HSE06 single point with band energies (48 atoms, 12 k-points, bands at 1 k-point): 3.4 min on 32 vCPUs (Intel Xeon).", "Our DFT code, r²SCAN single point with band energies (48 atoms, 30 k-points, bands at 4 k-points): 24 s on 16 vCPUs (Intel Xeon).", "Our DFT code, r²SCAN DFPT Γ-point phonons, permittivity and Born charges with their ground state (48 atoms, 18 k-points, further k-points of its own for the field's response): 3.6 min on 16 vCPUs (AMD EPYC).", "pydefect, finite-size charge corrections, 19 runs: 2 to 7 s each on 4 vCPUs, summing to 67 s.", "Its runs, timed or not, include those on the perfect crystal, and the semilocal search for the defect's structures."]}}